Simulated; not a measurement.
{"material": "amorphous Ge₀.₇Ti₀.₃O₂ on 4H-SiC", "family": "amorphous insulators on GaN and silicon carbide", "design": {"channel": "4H-SiC", "host": "Ge", "guest": "Ti", "share": 0.3, "nitrogen": 0}, "what": "one cell of amorphous Ge₀.₇Ti₀.₃O₂", "formula": "Ti11Ge26O74", "method": "Quenched from the melt with the learned potential PET-MAD, which also gave the vibrations, and relaxed with its cell in r²SCAN (our DFT code). The gap with vibrations is from one snapshot, so its difference from the gap at rest is noisy. A gap is at Γ. It passes over one filled level for every 20 anions, and up to as many empty ones that are spread over fewer than ten atoms. The optical permittivity is from r²SCAN in VASP.", "check_against_measurements": {"summary": "Barriers for holes were compared with 18 photoemission values from three groups, mostly of simple oxides on GaN. A change of insulator within one group's values was 0.63 eV off, against 1.03 eV for predicting no change, but among the metal oxides alone it was hardly better than predicting no change. Barriers for electrons failed the same check (1.6 eV off, no better than no change), and oxynitrides, the interface's own dipole and the other properties are unchecked.", "properties": {"barrier for holes": {"bar": "missed, with an error in a change of 0.63 eV, where 0.5 was allowed and predicting no change gives 1.03", "least_change_taken_as_resolved": "0.65 eV"}}, "failed": {"barrier for electrons": "an error in a change of 1.63 eV, against a bar of 0.50 and 1.60 for predicting no change"}}, "known_limit": "Against 12 measured cases on GaN and SiC, ten of this method's conduction edges were within about 0.8 eV, as often high as low. MgO's was about 3 eV too low, and that of an oxide of Al and Ti 1.5 eV too high. So a change in the barrier for electrons between insulators was no better than predicting none.", "caveats": ["By our own rule, a cell is partly crystallised if its cations' strongest Bragg peak is over half a perfect crystal's. Glassy ones have 0.15 to 0.4 of it, and some lie between.", "The hybrid's gaps of these glasses can miss those of real films by about 2 eV either way. Silica's is 9.9 eV against a measured 8.9 (Afanas'ev and Stesmans, 2000), and MgO's barriers on GaN are 2.3 eV for holes and 0.1 for electrons, against a measured 1.2 and 2.8 (Supardan and colleagues, 2019)."], "quench_ps": 14.4, "partly_crystallised": false, "density_g_cm3": 3.167, "optical_permittivity_zz": 2.684, "gap_ev": {"r2scan": 4.476, "hse06": 5.566, "dielectric_dependent_pbe0": 7.63, "dielectric_dependent_pbe0_with_vibrations": 7.277}, "cations": {"Ge": {"anions_around": 4.0, "median_bond_angstrom": 1.751}, "Ti": {"anions_around": 4.545, "median_bond_angstrom": 1.824}}, "largest_force_left_ev_angstrom": 0.054, "structure_from_learned_potential": {"lattice_angstrom": [[12.404, 0.0, 0.0], [0.0, 12.404, 0.0], [0.0, 0.0, 12.404]], "sites_fractional": [["Ge", 0.1581, 0.3165, 0.1175], ["O", 0.8829, 0.5463, 0.2128], ["Ti", 0.2548, 0.4192, 0.7531], ["O", 0.926, 0.0867, 0.2454], ["O", 0.4203, 0.9309, 0.5368], ["Ge", 0.3926, 0.9569, 0.6702], ["Ge", 0.5718, 0.7228, 0.9126], ["O", 0.7893, 0.7037, 0.0839], ["O", 0.4776, 0.0448, 0.951], ["O", 0.7852, 0.1636, 0.4049], ["O", 0.0499, 0.5175, 0.8532], ["Ge", 0.3688, 0.9877, 0.0197], ["Ti", 0.4514, 0.2428, 0.6615], ["O", 0.833, 0.8736, 0.7157], ["O", 0.0433, 0.9164, 0.8188], ["O", 0.8363, 0.539, 0.8168], ["O", 0.2484, 0.2617, 0.3967], ["O", 0.4324, 0.1096, 0.3428], ["O", 0.3004, 0.5338, 0.8351], ["Ge", 0.3845, 0.2327, 0.39], ["O", 0.3424, 0.0505, 0.1437], ["O", 0.0644, 0.1438, 0.4126], ["Ge", 0.0955, 0.8127, 0.2419], ["Ge", 0.7026, 0.5588, 0.7804], ["O", 0.4318, 0.093, 0.6978], ["O", 0.6809, 0.0297, 0.7984], ["O", 0.2145, 0.7577, 0.9133], ["O", 0.9767, 0.7132, 0.7642], ["O", 0.3755, 0.8499, 0.0542], ["O", 0.6275, 0.6152, 0.2385], ["Ge", 0.6734, 0.9905, 0.2163], ["Ti", 0.634, 0.3345, 0.767], ["O", 0.6672, 0.6896, 0.8146], ["O", 0.0916, 0.9295, 0.3212], ["O", 0.5478, 0.5354, 0.443], ["Ge", 0.1116, 0.2711, 0.3728], ["Ge", 0.4142, 0.8316, 0.4374], ["O", 0.2839, 0.7093, 0.6932], ["Ti", 0.1726, 0.9825, 0.8195], ["O", 0.5702, 0.6244, 0.0112], ["O", 0.3446, 0.3077, 0.7227], ["O", 0.5532, 0.2138, 0.7935], ["Ti", 0.9012, 0.2331, 0.7394], ["Ge", 0.9588, 0.5748, 0.7597], ["O", 0.7039, 0.4436, 0.099], ["O", 0.4411, 0.3382, 0.3163], ["Ge", 0.9287, 0.8362, 0.8123], ["Ge", 0.9119, 0.6654, 0.1428], ["Ge", 0.7773, 0.0273, 0.4474], ["Ti", 0.5359, 0.6456, 0.3462], ["O", 0.9623, 0.7667, 0.2265], ["Ge", 0.25, 0.7828, 0.0469], ["O", 0.9683, 0.2474, 0.8678], ["O", 0.358, 0.8953, 0.3235], ["Ti", 0.8171, 0.1845, 0.2627], ["Ge", 0.4169, 0.0037, 0.2538], ["Ge", 0.0007, 0.0324, 0.3532], ["O", 0.1491, 0.8514, 0.1171], ["Ge", 0.027, 0.5034, 0.9923], ["O", 0.9847, 0.2956, 0.64], ["O", 0.77, 0.2947, 0.7428], ["O", 0.2583, 0.9429, 0.7061], ["O", 0.6309, 0.8379, 0.9694], ["O", 0.1782, 0.3433, 0.8503], ["O", 0.1696, 0.4378, 0.6373], ["O", 0.3785, 0.5084, 0.607], ["O", 0.5419, 0.7795, 0.407], ["O", 0.4079, 0.6576, 0.2801], ["O", 0.6304, 0.4558, 0.8486], ["O", 0.1744, 0.7085, 0.2987], ["O", 0.7015, 0.1278, 0.195], ["O", 0.2661, 0.4918, 0.2627], ["O", 0.7148, 0.0101, 0.5719], ["Ti", 0.3093, 0.6779, 0.8326], ["O", 0.4895, 0.9179, 0.7649], ["O", 0.9151, 0.422, 0.0225], ["Ti", 0.5371, 0.0516, 0.8163], ["O", 0.8461, 0.3209, 0.2226], ["O", 0.9108, 0.9788, 0.4492], ["O", 0.97, 0.5244, 0.6273], ["O", 0.1435, 0.124, 0.8063], ["O", 0.4415, 0.7254, 0.8653], ["O", 0.0085, 0.635, 0.0427], ["O", 0.271, 0.654, 0.1001], ["O", 0.7611, 0.9246, 0.1289], ["O", 0.2523, 0.9895, 0.9408], ["O", 0.5384, 0.9598, 0.1953], ["O", 0.1352, 0.4442, 0.0602], ["O", 0.0845, 0.2962, 0.2365], ["Ge", 0.7605, 0.83, 0.0258], ["Ge", 0.3675, 0.65, 0.5973], ["O", 0.7019, 0.9572, 0.3509], ["O", 0.5074, 0.6623, 0.6219], ["O", 0.882, 0.0932, 0.7061], ["O", 0.4317, 0.2321, 0.52], ["Ge", 0.3679, 0.4032, 0.2151], ["O", 0.678, 0.5297, 0.6457], ["Ge", 0.2768, 0.6306, 0.239], ["Ge", 0.7769, 0.0008, 0.699], ["Ti", 0.5401, 0.5197, 0.5864], ["Ge", 0.1063, 0.2307, 0.8898], ["O", 0.4667, 0.4658, 0.14], ["O", 0.3335, 0.722, 0.4795], ["O", 0.1248, 0.2118, 0.0286], ["O", 0.5502, 0.3633, 0.6475], ["Ge", 0.8371, 0.4331, 0.1401], ["O", 0.8698, 0.8514, 0.9399], ["O", 0.2966, 0.3064, 0.1416], ["Ti", 0.5934, 0.5358, 0.12], ["Ge", 0.044, 0.4095, 0.5841], ["O", 0.0538, 0.3788, 0.4458]]}, "structure_after_r2scan": {"lattice_angstrom": [[12.502, 0.219, 0.08], [0.219, 12.276, -0.066], [0.08, -0.066, 12.298]], "sites_fractional": [["Ge", 0.1555, 0.3097, 0.1216], ["O", 0.8837, 0.5552, 0.2212], ["Ti", 0.246, 0.417, 0.7953], ["O", 0.9152, 0.0883, 0.2511], ["O", 0.415, 0.9664, 0.5351], ["Ge", 0.3905, 0.9758, 0.6738], ["Ge", 0.5702, 0.7143, 0.9015], ["O", 0.7872, 0.7036, 0.0854], ["O", 0.4826, 0.0572, 0.9461], ["O", 0.7729, 0.1653, 0.413], ["O", 0.0484, 0.4968, 0.8555], ["Ge", 0.3773, 0.0021, 0.0199], ["Ti", 0.4402, 0.2567, 0.6644], ["O", 0.8392, 0.8659, 0.7114], ["O", 0.0482, 0.896, 0.8225], ["O", 0.836, 0.5306, 0.8115], ["O", 0.2443, 0.1992, 0.3581], ["O", 0.4583, 0.1193, 0.3465], ["O", 0.2856, 0.538, 0.8743], ["Ge", 0.3744, 0.2269, 0.3946], ["O", 0.354, 0.0692, 0.1454], ["O", 0.0421, 0.1518, 0.4214], ["Ge", 0.0925, 0.821, 0.239], ["Ge", 0.7032, 0.5441, 0.7723], ["O", 0.4099, 0.1122, 0.718], ["O", 0.6873, 0.0298, 0.8045], ["O", 0.2249, 0.7805, 0.9128], ["O", 0.9807, 0.6982, 0.7632], ["O", 0.3856, 0.8628, 0.0566], ["O", 0.6018, 0.6466, 0.212], ["Ge", 0.6753, 0.9952, 0.2144], ["Ti", 0.6486, 0.3386, 0.717], ["O", 0.6637, 0.6782, 0.7991], ["O", 0.0875, 0.9359, 0.3235], ["O", 0.5814, 0.5485, 0.4233], ["Ge", 0.1163, 0.2591, 0.3728], ["Ge", 0.4107, 0.8562, 0.4436], ["O", 0.2785, 0.6691, 0.694], ["Ti", 0.1757, 0.9614, 0.8331], ["O", 0.5676, 0.6027, 0.9866], ["O", 0.3721, 0.3505, 0.7531], ["O", 0.5692, 0.2166, 0.7543], ["Ti", 0.9135, 0.2241, 0.731], ["Ge", 0.9612, 0.56, 0.7598], ["O", 0.7012, 0.451, 0.1175], ["O", 0.4166, 0.3455, 0.3327], ["Ge", 0.9319, 0.8253, 0.8099], ["Ge", 0.9112, 0.6702, 0.1432], ["Ge", 0.771, 0.0266, 0.4503], ["Ti", 0.5338, 0.6622, 0.3406], ["O", 0.9617, 0.7778, 0.2182], ["Ge", 0.2619, 0.799, 0.0496], ["O", 0.9639, 0.2478, 0.8679], ["O", 0.358, 0.9135, 0.324], ["Ti", 0.8075, 0.191, 0.2712], ["Ge", 0.4255, 0.0163, 0.2552], ["Ge", 0.9912, 0.036, 0.3593], ["O", 0.1536, 0.8629, 0.1183], ["Ge", 0.0205, 0.495, 0.9971], ["O", 0.017, 0.2747, 0.6433], ["O", 0.7863, 0.2923, 0.704], ["O", 0.2679, 0.9308, 0.7185], ["O", 0.6271, 0.8267, 0.9644], ["O", 0.1869, 0.31, 0.8682], ["O", 0.1837, 0.4319, 0.6647], ["O", 0.3862, 0.517, 0.5334], ["O", 0.5354, 0.7941, 0.4118], ["O", 0.3941, 0.6575, 0.3097], ["O", 0.6404, 0.4317, 0.833], ["O", 0.1681, 0.7146, 0.2985], ["O", 0.6975, 0.1346, 0.1978], ["O", 0.2562, 0.498, 0.2542], ["O", 0.7118, 0.0092, 0.5776], ["Ti", 0.3082, 0.6755, 0.8359], ["O", 0.5032, 0.934, 0.749], ["O", 0.9088, 0.4207, 0.0334], ["Ti", 0.5436, 0.0644, 0.8102], ["O", 0.8423, 0.3296, 0.2415], ["O", 0.9049, 0.9787, 0.4547], ["O", 0.9802, 0.5052, 0.6287], ["O", 0.1244, 0.0999, 0.8156], ["O", 0.4405, 0.7272, 0.855], ["O", 0.0055, 0.6317, 0.0406], ["O", 0.289, 0.6694, 0.1036], ["O", 0.7575, 0.9314, 0.1162], ["O", 0.2582, 0.0014, 0.9482], ["O", 0.5433, 0.9614, 0.1942], ["O", 0.1308, 0.4364, 0.0606], ["O", 0.0814, 0.3031, 0.243], ["Ge", 0.7556, 0.827, 0.0203], ["Ge", 0.3687, 0.65, 0.5856], ["O", 0.7052, 0.9558, 0.3481], ["O", 0.5048, 0.6448, 0.627], ["O", 0.8882, 0.0829, 0.7057], ["O", 0.3767, 0.2371, 0.5345], ["Ge", 0.3595, 0.4031, 0.2165], ["O", 0.6753, 0.4965, 0.6408], ["Ge", 0.2751, 0.637, 0.2417], ["Ge", 0.7807, 0.9963, 0.7012], ["Ti", 0.5379, 0.511, 0.5572], ["Ge", 0.096, 0.2111, 0.9009], ["O", 0.4629, 0.4643, 0.1487], ["O", 0.329, 0.7609, 0.5045], ["O", 0.1118, 0.2004, 0.042], ["O", 0.5427, 0.3551, 0.605], ["Ge", 0.8343, 0.4395, 0.155], ["O", 0.866, 0.8437, 0.9352], ["O", 0.2946, 0.3052, 0.1389], ["Ti", 0.5827, 0.5378, 0.1146], ["Ge", 0.0699, 0.3948, 0.5961], ["O", 0.0988, 0.374, 0.458]]}, "run_times": ["r²SCAN and HSE06 on the channel's crystal in our DFT code (8 atoms): 8 s on 16 vCPUs (Intel Xeon).", "melt, quench and vibrations of the glass with PET-MAD, 6 runs (111 atoms): 2,378 to 5,101 s each on 4 vCPUs (AMD EPYC).", "r²SCAN relaxation of the glass in our DFT code, 6 runs (111 atoms): 291 to 815 s each on 16 vCPUs (Intel Xeon).", "levels of the glass in our DFT code, once with HSE06 and twice with dielectric-dependent PBE0, 6 runs (111 atoms): 622 to 1,038 s each on 16 vCPUs (Intel Xeon).", "melt and quench of the insulator on the channel with PET-MAD, 10 runs (282 atoms): 1,176 to 2,653 s each on 16 vCPUs (AMD EPYC).", "r²SCAN relaxation of the stack in our DFT code, 10 runs (378 atoms): 269 to 548 s each on 16 vCPUs (Intel Xeon)."]}